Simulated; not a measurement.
{"formula": "ThGeS", "space_group": "I4/mmm", "property": "Seebeck coefficient against doping and temperature", "of": {"carriers": "electrons"}, "method": {"name": "Boltzmann equation at a constant relaxation time, on HSE06's bands with spin–orbit coupling, as our own script fitted them to its levels and r²SCAN's", "program": "The DFT code and BoltzTraP2 26.3.1", "known_error": "In our tests on five undoped semimetals at 300 K, it had the wrong sign in two, and missed the measured coefficients by 8 to 79 μV/K, while it gave another, Fe₂VAl, a false gap of about 1 eV. In later tests with the DFT code on ScAs and WSi₂, whose bands overlap by over 1 eV, it had the right signs, and missed their small coefficients by up to 7 μV/K. Our only test on a doped crystal whose bands overlap by over 0.1 eV in r²SCAN was Cu₃SbSe₄, which is really a semiconductor, and there it missed measured coefficients by up to 370 μV/K."}, "notes": ["Each mass is that of one parabolic band with as many electrons and the same conductivity or Seebeck coefficient. Those are of the electrons alone, and count the undoped crystal's own among them.", "The values without an axis are for grains of all orientations side by side.", "While one sign of carrier conducts, the coefficient depends on how the relaxation time changes with energy, and not on its length. The second set of values has scattering in proportion to the density of states, which in doped crystals missed measurements by more, nearly always falling short, and sometimes had the wrong sign. Among undoped semimetals it had the measured sign in CoSi, NbP, NbAs, TaAs and ScAs, but on r²SCAN's bands not in Fe₂VAl.", "Doping only moves the Fermi level in the static crystal's bands, which is crude at 10²¹ per cm³. Phonon drag and polarons are left out, and whether the crystal can be so doped or so heated isn't calculated."], "caution": "Some of these results are doubtful; see the notes after them.", "values": {"net_doping_per_cm3": [1e+18, 1e+19, 1e+20, 1e+21], "seebeck_coefficient_microvolt_per_K": {"300 K": [34, 34, 38, 56], "600 K": [55, 55, 59, 37], "900 K": [57, 57, 59, 24]}, "seebeck_coefficient_with_scattering_by_density_of_states_microvolt_per_K": {"300 K": [32, 32, 32, 2], "600 K": [48, 48, 49, 16], "900 K": [51, 51, 51, 26]}, "seebeck_coefficient_by_axis_microvolt_per_K": {"a": {"300 K": [35, 35, 39, 60], "600 K": [56, 57, 61, 39], "900 K": [58, 58, 60, 25]}, "c": {"300 K": [0, 0, 1, 10], "600 K": [3, 3, 4, 6], "900 K": [3, 3, 4, 5]}}, "conductivity_over_relaxation_time_1e18_per_ohm_m_s": {"300 K": [420, 420, 400, 120], "600 K": [400, 390, 370, 180], "900 K": [380, 380, 370, 250]}, "conductivity_over_relaxation_time_by_axis_1e18_per_ohm_m_s": {"a": {"300 K": [620, 620, 580, 170], "600 K": [580, 570, 540, 260], "900 K": [560, 550, 530, 350]}, "c": {"300 K": [36, 36, 36, 31], "600 K": [35, 35, 35, 33], "900 K": [35, 35, 35, 33]}}, "undoped_seebeck_coefficient_microvolt_per_K": {"300 K": 34, "600 K": 55, "900 K": 57}, "undoped_seebeck_coefficient_with_scattering_by_density_of_states_microvolt_per_K": {"300 K": 32, "600 K": 48, "900 K": 51}, "undoped_seebeck_coefficient_by_axis_microvolt_per_K": {"a": {"300 K": 35, "600 K": 56, "900 K": 58}, "c": {"300 K": 0, "600 K": 3, "900 K": 3}}, "undoped_conductivity_over_relaxation_time_1e18_per_ohm_m_s": {"300 K": 420, "600 K": 400, "900 K": 380}, "undoped_conductivity_over_relaxation_time_by_axis_1e18_per_ohm_m_s": {"a": {"300 K": 620, "600 K": 580, "900 K": 560}, "c": {"300 K": 36, "600 K": 35, "900 K": 35}}, "undoped_carriers_of_each_sign_per_cm3": {"300 K": 8.2e+20, "600 K": 8.3e+20, "900 K": 8.7e+20}, "fermi_level_above_the_conduction_band_bottom_eV": {"300 K": [1.02, 1.02, 1.03, 1.16], "600 K": [1.03, 1.03, 1.04, 1.17], "900 K": [1.03, 1.03, 1.04, 1.18]}, "conductivity_mass_in_electron_masses": {"300 K": [0.41, 0.41, 0.41, 0.4], "600 K": [0.4, 0.4, 0.4, 0.32], "900 K": [0.36, 0.36, 0.35, 0.27]}, "seebeck_mass_in_electron_masses": {"300 K": [0.27, 0.27, 0.28, 1.4], "600 K": [0.55, 0.56, 0.61, 1.9], "900 K": [0.94, 0.95, 1.0, 1.8]}, "overlap_of_these_bands_eV": 1.19}, "structure": {"cell": {"a": 3.967, "c": 17.165}, "sites": [["Th", "4e", 0, 0, 0.1391], ["Ge", "4c", 0, 0.5, 0], ["S", "4e", 0, 0, 0.3122]], "relaxed_in": "r²SCAN", "starting_structure": "a measured one from the Crystallography Open Database"}, "ground_state": {"method": "r²SCAN", "program": "dft", "energy_above_hull_meV_per_atom": 0, "magnetic_order": "none"}, "notes_on_the_results": {"notes": ["The bands are r²SCAN's, corrected by a fit to HSE06's own levels at 54 k-points. Near the edges the fit misses a point that is left out of it by about 11 meV, on average.", "The bands have an overlap of 1.19 eV, against an overlap of 1.07 eV in r²SCAN with spin–orbit coupling. A narrow gap or an overlap can change much with the method, and these results with it. HSE06 places f bands only roughly, so these results would be unreliable if the narrow f bands of Th lay near a band edge, which this calculation doesn't tell.", "Within 0.3 eV of their bottom, the conduction bands have minima at the zone-boundary point k = (0, 0, 1) (one valley). Here k is in the reciprocal axes of the conventional cell. Valleys with a barrier of under 15 meV between them count as one.", "BoltzTraP2 interpolated the bands from 773 k-points that symmetry leaves distinct, and misses further points in and around the overlap by about 8 meV.", "If the real crystal has a gap, even HSE06 may leave it too narrow or closed, since the structure was relaxed without one, which can move the bonds that set it.", "The undoped crystal's own electrons and holes change the coefficient by 10 μV/K or more up to 10²¹ per cm³ at 300 K, up to 10²¹ at 600 K and up to 10²¹ at 900 K, and the second set's often at heavier doping and lower temperature too. Those values, of which some even have their sign reversed, hang on the overlap, and on giving electrons and holes the same relaxation time.", "The undoped values hang on the overlap, and the coefficient above all on the assumption that electrons and holes have the same relaxation time.", "No doping that was calculated gives the coefficient the carriers' own sign, so they have no power factor.", "The remaining notes are on the crystal's structure and ground state.", "Learned potentials relaxed some other structures of this formula and put them higher, and DFT didn't calculate them, so one may still be lower."]}, "run_times": {"this_property": ["r²SCAN+SOC single point with band energies, 11 runs (6 atoms, 512 k-points): from 8 s (bands at 7 k-points) to 24 s (bands at 135 k-points) on 16 vCPUs (AMD EPYC), summing to 2.8 min.", "Gaussian-process model of a hybrid's correction to the bands, 4 runs: 2 s each on 4 vCPUs (Intel Xeon), summing to 8 s.", "HSE06+SOC single point with band energies, 3 runs (6 atoms, 75 k-points, light settings): from 55 s to 59 s (both of those: bands at 12 k-points) on 16 vCPUs (AMD EPYC), summing to 2.8 min.", "BoltzTraP2, band interpolation and Boltzmann transport (6 atoms, 7 bands, 773 irreducible k-points): 26 s on 4 vCPUs (Intel Xeon).", "BoltzTraP2, band interpolation and search for valleys (6 atoms, 7 bands, 773 irreducible k-points): 23 s on 4 vCPUs (Intel Xeon).", "Together these used 94 vCPU-minutes."]}}